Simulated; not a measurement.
{"what": "the N 1s, Al 2p and Ga 2p XPS lines at a defect", "defect": "interstitial H", "place": "5.0 Å into the Al₀.₂₅Ga₀.₇₅N from interface 1, the Ga face, (0001), of GaN under Al₀.₂₅Ga₀.₇₅N", "stack": "Al₀.₂₅Ga₀.₇₅N on GaN(0001)", "series": ["XPS lines: interstitial H in a stack of Al₀.₂₅Ga₀.₇₅N on GaN(0001), by its depth at interface 1, the Ga face, (0001), of GaN under Al₀.₂₅Ga₀.₇₅N"], "model": "The clean cell has 320 atoms and is 12.7 × 11.0 Å in the plane. It repeats 13 Å of GaN and 13 Å of Al₀.₂₅Ga₀.₇₅N, with no vacuum. The cell is a coherent (0001) superlattice of 13 Å of GaN and 13 Å of Al₀.₂₅Ga₀.₇₅N, with GaN's r²SCAN lattice constant in the plane (a = 3.184 Å). The Al₀.₂₅Ga₀.₇₅N is stretched by 0.7%. An alloy is ordered, so that each site's four neighbours have their sublattice's mean composition, and its band edges differ somewhat from a random one's. The stack has no carriers to screen its interfaces' polarisation charges, so each layer has a field, and there is no electron gas. It was built from the ideal lattices, and r²SCAN relaxed its atoms and its period.", "method": "XPS binding energies by ΔSCF in VASP 6.6.1, with plane waves to 420 eV and PAW potentials, in the screened hybrid HSE06, the meta-GGA r²SCAN and the GGA PBEsol, each self-consistent. A binding energy is the total energy with one core electron taken from one atom, less the ground state's, with the atoms held. The valence electrons relax about the hole. The hole is spherical and has no spin, and the other core electrons are frozen, so there are no multiplets, spin–orbit splittings, satellites or widths. The structures were relaxed beforehand in our DFT code's HSE06. The runs have the one k-point (¼, ¼, ¼). The electron leaves the cell, and the hole's periodic images are removed by this study's own solution of Komsa and Pasquarello's model, with the layers' calculated optical permittivities. That leaves a lone hole at its nearest interface, with the thick layer on each side going on for ever, and with any layer of under 8.5 Å between them as it is. No layer has free carriers. The defect has the lowest form that a search found near its site, from starts that were built by rule or proposed by learned potentials. It's named as it was built, and its bonds show what it became. Only a few of the added and near atoms have a hole. Most near ones were picked for a bond to an added atom or for the largest change of their potential in our DFT code, so they aren't typical. Each charge has the spin that a search for lower electronic states found in our DFT code, and keeps it with the hole. Of the charges that stayed at the defect, those given are up to three that HSE06 has lowest as the Fermi level crosses the gap of GaN, with the one at its top, and the neutral one of a bare O vacancy. None under −4 was tried, and those over +4 only for some impurities and added protons. The defect's own images are removed by that model too, with static permittivities, and its cell is lined up with the clean stack at the far atoms. The PAW files are Al_GW, Ga_d, H and N. VASP's warning from BRMIX comes once, as a charged cell's run starts from neutral atoms' densities, and is harmless there. Where mixing didn't settle, a run went on by direct minimisation, and any error from FEXCP is that first try's.", "known_errors": "Against measurements, this study's HSE06 values (r²SCAN's at metals) were off on average by 0.32 eV (28.4%) in 55 shifts of atoms at interfaces or defects (with the right sign in 50 of the 51 of 0.3 eV or more), 0.33 eV (12.1%) in 16 shifts between layers (with the right sign in 16 of the 16 of 0.3 eV or more) and 0.42 eV (42% of a typical shift of 1 eV) in 38 lines counted from another element's or from a metal's Fermi level. Our marks are 25% with nine right signs in ten for each of the first two groups, and 0.5 eV for the third. By those, the first misses. Without GeO₂'s values, whose miss led us to change Ge's PAW file, the first group was 0.29 eV (26.6%) off, and the first misses. 49 more measured values have no calculated one. A measured peak's assignment to a bonding is itself often inferred, and some were measured on another shell, as Ga's and Ge's 3d. Of the shifts in the first two groups, Ga's 6 were 0.39 eV (55%) off, too small. As a test of the frozen core, HSE06's shifts between gas molecules were set against all-electron ΔSCF in PySCF: N 1s was, on average over 5 shifts, 0.07 eV (2%) off; Al 2p was, on average over 2 shifts, 0.15 eV (12%) off; Ga 2p was, on average over 2 shifts, 0.08 eV (5%) too large. In r²SCAN, a cell of twice the area moved six shifts in three clean stacks by up to 0.04 eV (4% of a shift of 1 eV), and a 4 × 4 mesh of k-points by up to 0.01. A shift between two layers includes this model's interface dipole. Its error can only be judged from the band offsets, which have the functional's own error too. Over this study's defects the size checks average 0.02, 0.03 and 0.07 eV at charges 0, ±1 and ±2 (about 9, 3 and 6% of the initial-state changes), though far-reaching forms have none. At ±3 and ±4, where few have one, the correction for the defect's images averages 0.4 eV (25%). No higher charge has one, so those are the least sure. ", "conventions": "A shift is positive where the binding energy is higher, and counts from a layer's mean line in the clean stack: N 1s and Ga 2p from that of the GaN and Al 2p from that of the Al₀.₂₅Ga₀.₇₅N. A mean line is that of the layer's regular inner atoms, with their mean initial state and the mean screening of up to three of them. A shift's initial-state part is that of the core's Kohn–Sham level in the ground state, and its final-state part is the rest, which comes from how the hole is screened. Each binding energy is calculated as a difference from the same line in a gas, and put on an absolute scale by the measured N 1s at 405.56 eV in NH₃ (as given in Huang, J. Chem. Theory Comput., 20, 7990, 2024) and Al 2p at 79.33 eV in Al(C₅H₇O₂)₃ (as given in Schaaf, Lawrence Berkeley Laboratory preprint LBL-4176, 1975, on an old scale that is probably about 0.2 eV low). A shift uses no measured value. The valence edge of GaN is its bulk's, at the layer's middle in the clean stack, in each functional's own bands, and a crystal's includes spin–orbit coupling. Its distance from this cell's last filled level is our DFT code's, with r²SCAN's for PBEsol. A measurement from the Fermi level is higher by that level's height over the edge. An IAO charge is an atom's charge in our DFT code's intrinsic atomic orbitals, in HSE06, without the hole. Atoms keep their numbers in the clean stack. A depth counts from the plane that divides two layers, which an interface's own atoms can lie on either side of. Interface 1 is the Ga face, (0001), of GaN under Al₀.₂₅Ga₀.₇₅N. Interface 2 is the N face, (000-1), of GaN against Al₀.₂₅Ga₀.₇₅N. Added atoms follow the last. A change is an atom's binding energy with the defect, less its own in the clean stack. Places in Å count from the defect's centre, with z across the layers. A size check is what a cell of twice the area, relaxed again, would add to a line's initial-state part, going by the potential at that atom in our DFT code's HSE06. The values don't include it.", "mean_lines_of_the_clean_stack": [{"line": "Ga 2p", "layer": "GaN", "inner_atoms": 48, "of_which_a_hole_counts_in_the_mean": 1, "shift_eV": "the zero", "Ga 2p binding energy from the valence edge of GaN, less that of gaseous GaCl₃ from the vacuum, eV": {"HSE06": -11.14, "r²SCAN": -10.56, "PBEsol": -10.24}, "standard_deviation_of_their_initial_state_shifts_in_PBEsol_eV": 0.02, "slope_of_the_layer's_initial_state_shifts_along_z_in_PBEsol_eV_per_nm": 0.08, "part of the line that is screening by the other layers, in the continuum model, eV": 0.0}, {"line": "N 1s", "layer": "GaN", "inner_atoms": 48, "of_which_a_hole_counts_in_the_mean": 1, "shift_eV": "the zero", "N 1s binding energy from the valence edge of GaN, eV": {"HSE06": 395.25, "r²SCAN": 395.71, "PBEsol": 396.17}, "standard_deviation_of_their_initial_state_shifts_in_PBEsol_eV": 0.02, "slope_of_the_layer's_initial_state_shifts_along_z_in_PBEsol_eV_per_nm": 0.08, "part of the line that is screening by the other layers, in the continuum model, eV": 0.0}, {"line": "Al 2p", "layer": "Al₀.₂₅Ga₀.₇₅N", "inner_atoms": 12, "of_which_a_hole_counts_in_the_mean": 1, "shift_eV": "the zero", "Al 2p binding energy from the valence edge of GaN, eV": {"HSE06": 71.57, "r²SCAN": 72.12, "PBEsol": 72.41}, "standard_deviation_of_their_initial_state_shifts_in_PBEsol_eV": 0.02, "slope_of_the_layer's_initial_state_shifts_along_z_in_PBEsol_eV_per_nm": -0.09, "part of the line that is screening by the other layers, in the continuum model, eV": 0.0}, {"line": "Ga 2p", "layer": "Al₀.₂₅Ga₀.₇₅N", "inner_atoms": 36, "of_which_a_hole_counts_in_the_mean": 1, "shift_eV": {"HSE06": 0.1, "r²SCAN": 0.1, "PBEsol": 0.1}, "Ga 2p binding energy from the valence edge of GaN, less that of gaseous GaCl₃ from the vacuum, eV": {"HSE06": -11.04, "r²SCAN": -10.46, "PBEsol": -10.14}, "standard_deviation_of_their_initial_state_shifts_in_PBEsol_eV": 0.02, "slope_of_the_layer's_initial_state_shifts_along_z_in_PBEsol_eV_per_nm": -0.09, "part of the line that is screening by the other layers, in the continuum model, eV": 0.0}, {"line": "N 1s", "layer": "Al₀.₂₅Ga₀.₇₅N", "inner_atoms": 48, "of_which_a_hole_counts_in_the_mean": 1, "shift_eV": {"HSE06": -0.06, "r²SCAN": -0.05, "PBEsol": -0.06}, "N 1s binding energy from the valence edge of GaN, eV": {"HSE06": 395.19, "r²SCAN": 395.66, "PBEsol": 396.1}, "standard_deviation_of_their_initial_state_shifts_in_PBEsol_eV": 0.03, "slope_of_the_layer's_initial_state_shifts_along_z_in_PBEsol_eV_per_nm": -0.09, "part of the line that is screening by the other layers, in the continuum model, eV": 0.0}], "the_same_atoms_in_the_clean_stack": [{"atom": "N225", "place": "6.1 Å into the Al₀.₂₅Ga₀.₇₅N from interface 1", "bonds_angstrom": {"Al209": 1.893, "Ga253": 1.95, "Ga249": 1.95, "Ga245": 1.95}, "iao_charge": -0.91, "N 1s shift, eV": {"HSE06": -0.11, "r²SCAN": -0.1, "PBEsol": -0.11}, "parts_of_PBEsol's_shift_eV": {"initial_state": -0.24, "final_state": 0.13}}, {"atom": "Al209", "place": "4.2 Å into the Al₀.₂₅Ga₀.₇₅N from interface 1", "bonds_angstrom": {"N225": 1.893, "N205": 1.9, "N197": 1.9, "N201": 1.9}, "iao_charge": 1.08, "Al 2p shift, eV": {"HSE06": 0.03, "r²SCAN": 0.02, "PBEsol": 0.02}, "parts_of_PBEsol's_shift_eV": {"initial_state": 0.03, "final_state": -0.01}}, {"atom": "Ga213", "place": "4.2 Å into the Al₀.₂₅Ga₀.₇₅N from interface 1", "bonds_angstrom": {"N193": 1.952, "N201": 1.955, "N207": 1.955, "N229": 1.958}, "iao_charge": 0.85, "Ga 2p shift, eV": {"HSE06": 0.11, "r²SCAN": 0.12, "PBEsol": 0.11}, "parts_of_PBEsol's_shift_eV": {"initial_state": 0.07, "final_state": 0.04}}, {"atom": "Ga217", "place": "4.2 Å into the Al₀.₂₅Ga₀.₇₅N from interface 1", "bonds_angstrom": {"N193": 1.952, "N197": 1.955, "N206": 1.955, "N233": 1.958}, "iao_charge": 0.85, "Ga 2p shift, eV": {"HSE06": 0.12, "r²SCAN": 0.12, "PBEsol": 0.11}, "parts_of_PBEsol's_shift_eV": {"initial_state": 0.07, "final_state": 0.04}}], "with_the_defect": [{"charge": "+1", "net_spin_moment_mu_B": 0, "Fermi levels at which our DFT code's HSE06 has it lowest of the charges that stayed at the defect, in eV over the valence edge of GaN where that layer comes nearest, in a gap of 3.21 eV": [0.0, 2.77], "place": "5.3 Å into the Al₀.₂₅Ga₀.₇₅N from interface 1", "new_bonds_angstrom": {"N161–Al209": 2.13, "N225–H321": 1.01}, "broken_bonds_angstrom": {"Al209–N225": 3.03}, "atoms_with_a_hole": [{"atom": "N225", "which": "bonded to the added H", "place": "6.3 Å into the Al₀.₂₅Ga₀.₇₅N from interface 1", "bonds_angstrom": {"H321": 1.006, "Ga249": 1.951, "Ga245": 1.951, "Ga253": 1.951}, "iao_charge": -0.8, "N 1s shift, eV": {"HSE06": 1.16, "r²SCAN": 1.18, "PBEsol": 1.02}, "parts_of_PBEsol's_shift_eV": {"initial_state": 0.61, "final_state": 0.41}, "change_eV": {"HSE06": 1.26, "r²SCAN": 1.27, "PBEsol": 1.13}, "parts_of_PBEsol's_change_eV": {"initial_state": 0.85, "final_state": 0.28}, "size_check_eV": 0.04}, {"atom": "Al209", "which": "2.0 Å from the defect's centre", "place": "3.3 Å into the Al₀.₂₅Ga₀.₇₅N from interface 1", "bonds_angstrom": {"N205": 1.851, "N197": 1.851, "N201": 1.851, "N161": 2.128}, "iao_charge": 1.08, "Al 2p shift, eV": {"HSE06": 1.01, "r²SCAN": 0.96, "PBEsol": 0.9}, "parts_of_PBEsol's_shift_eV": {"initial_state": 0.97, "final_state": -0.07}, "change_eV": {"HSE06": 0.98, "r²SCAN": 0.93, "PBEsol": 0.88}, "parts_of_PBEsol's_change_eV": {"initial_state": 0.94, "final_state": -0.06}, "size_check_eV": 0.04}, {"atom": "Ga213", "which": "3.4 Å from the defect's centre", "place": "4.2 Å into the Al₀.₂₅Ga₀.₇₅N from interface 1", "bonds_angstrom": {"N193": 1.948, "N229": 1.955, "N207": 1.957, "N201": 1.961}, "iao_charge": 0.86, "Ga 2p shift, eV": {"HSE06": 0.43, "r²SCAN": 0.42, "PBEsol": 0.4}, "parts_of_PBEsol's_shift_eV": {"initial_state": 0.35, "final_state": 0.05}, "change_eV": {"HSE06": 0.32, "r²SCAN": 0.3, "PBEsol": 0.28}, "parts_of_PBEsol's_change_eV": {"initial_state": 0.28, "final_state": 0.0}, "size_check_eV": 0.05}, {"atom": "Ga217", "which": "3.4 Å from the defect's centre", "place": "4.2 Å into the Al₀.₂₅Ga₀.₇₅N from interface 1", "bonds_angstrom": {"N193": 1.949, "N233": 1.955, "N206": 1.956, "N197": 1.961}, "iao_charge": 0.86, "Ga 2p shift, eV": {"HSE06": 0.43, "r²SCAN": 0.42, "PBEsol": 0.4}, "parts_of_PBEsol's_shift_eV": {"initial_state": 0.35, "final_state": 0.05}, "change_eV": {"HSE06": 0.32, "r²SCAN": 0.3, "PBEsol": 0.29}, "parts_of_PBEsol's_change_eV": {"initial_state": 0.28, "final_state": 0.01}, "size_check_eV": 0.05}], "near_atoms_angstrom": {"H321": [0.0, 0.0, 0.0], "N225": [0.0, 0.0, 1.01], "Al209": [0.0, 0.0, -2.03], "Ga253": [-1.64, 0.94, 1.49], "Ga245": [1.64, 0.94, 1.49], "Ga249": [0.0, -1.89, 1.49], "N205": [-1.59, 0.92, -1.81], "N197": [1.59, 0.92, -1.81], "N201": [0.0, -1.84, -1.81], "N234": [-3.18, -0.03, 0.82], "N232": [-1.56, 2.77, 0.82], "N240": [1.56, 2.77, 0.82], "N238": [-1.62, -2.74, 0.82], "N233": [3.18, -0.03, 0.82], "N229": [1.62, -2.74, 0.82], "Ga218": [-3.18, -0.01, -1.14], "Ga216": [-1.58, 2.76, -1.14], "Ga217": [3.18, -0.01, -1.14], "Ga213": [1.6, -2.75, -1.14]}, "PBEsol's initial-state changes of the near atoms' lines, with no hole, eV": {"N225 1s": 0.85, "Al209 2p": 0.94, "Ga253 2p": 0.3, "Ga245 2p": 0.3, "Ga249 2p": 0.3, "N205 1s": 0.4, "N197 1s": 0.4, "N201 1s": 0.4, "N234 1s": 0.29, "N232 1s": 0.28, "N240 1s": 0.28, "N238 1s": 0.29, "N233 1s": 0.29, "N229 1s": 0.29, "Ga218 2p": 0.28, "Ga216 2p": 0.28}}, {"charge": "−1", "net_spin_moment_mu_B": 0, "Fermi levels at which our DFT code's HSE06 has it lowest of the charges that stayed at the defect, in eV over the valence edge of GaN where that layer comes nearest, in a gap of 3.21 eV": [2.78, 3.21], "place": "4.8 Å into the Al₀.₂₅Ga₀.₇₅N from interface 1", "new_bonds_angstrom": {"Al209–H321": 1.77, "Ga213–H321": 1.84, "Ga217–H321": 1.84}, "atoms_with_a_hole": [{"atom": "N225", "which": "2.3 Å from the defect's centre", "place": "6.1 Å into the Al₀.₂₅Ga₀.₇₅N from interface 1", "bonds_angstrom": {"Ga253": 1.908, "Al209": 1.922, "Ga249": 1.949, "Ga245": 1.949}, "iao_charge": -0.9, "N 1s shift, eV": {"HSE06": -0.66, "r²SCAN": -0.63, "PBEsol": -0.6}, "parts_of_PBEsol's_shift_eV": {"initial_state": -0.7, "final_state": 0.1}, "change_eV": {"HSE06": -0.56, "r²SCAN": -0.54, "PBEsol": -0.5}, "parts_of_PBEsol's_change_eV": {"initial_state": -0.46, "final_state": -0.04}, "size_check_eV": 0.0}, {"atom": "Al209", "which": "bonded to the added H", "place": "4.2 Å into the Al₀.₂₅Ga₀.₇₅N from interface 1", "bonds_angstrom": {"H321": 1.766, "N225": 1.922, "N201": 1.928, "N197": 1.928, "N205": 2.004}, "iao_charge": 1.03, "Al 2p shift, eV": {"HSE06": -0.6, "r²SCAN": -0.58, "PBEsol": -0.58}, "parts_of_PBEsol's_shift_eV": {"initial_state": -0.48, "final_state": -0.1}, "change_eV": {"HSE06": -0.63, "r²SCAN": -0.61, "PBEsol": -0.6}, "parts_of_PBEsol's_change_eV": {"initial_state": -0.51, "final_state": -0.09}, "size_check_eV": -0.01}, {"atom": "Ga213", "which": "bonded to the added H", "place": "4.2 Å into the Al₀.₂₅Ga₀.₇₅N from interface 1", "bonds_angstrom": {"H321": 1.839, "N201": 1.974, "N193": 1.976, "N229": 1.99, "N207": 2.039}, "iao_charge": 0.82, "Ga 2p shift, eV": {"HSE06": -0.59, "r²SCAN": -0.58, "PBEsol": -0.56}, "parts_of_PBEsol's_shift_eV": {"initial_state": -0.59, "final_state": 0.03}, "change_eV": {"HSE06": -0.7, "r²SCAN": -0.7, "PBEsol": -0.67}, "parts_of_PBEsol's_change_eV": {"initial_state": -0.66, "final_state": -0.01}, "size_check_eV": 0.0}, {"atom": "Ga217", "which": "bonded to the added H", "place": "4.2 Å into the Al₀.₂₅Ga₀.₇₅N from interface 1", "bonds_angstrom": {"H321": 1.841, "N197": 1.975, "N193": 1.977, "N233": 1.99, "N206": 2.043}, "iao_charge": 0.82, "Ga 2p shift, eV": {"HSE06": -0.58, "r²SCAN": -0.58, "PBEsol": -0.55}, "parts_of_PBEsol's_shift_eV": {"initial_state": -0.58, "final_state": 0.03}, "change_eV": {"HSE06": -0.7, "r²SCAN": -0.7, "PBEsol": -0.67}, "parts_of_PBEsol's_change_eV": {"initial_state": -0.65, "final_state": -0.02}, "size_check_eV": -0.01}], "near_atoms_angstrom": {"H321": [0.0, 0.0, 0.0], "Al209": [-1.43, 0.83, -0.62], "Ga213": [0.02, -1.73, -0.63], "Ga217": [1.51, 0.85, -0.63], "N225": [-1.61, 0.93, 1.29], "N233": [1.65, 0.89, 1.35], "N229": [0.05, -1.88, 1.35], "N201": [-1.65, -0.95, -1.34], "N197": [0.0, 1.9, -1.33], "N193": [1.68, -0.97, -1.4], "Ga245": [0.01, 1.81, 1.9], "Ga249": [-1.56, -0.92, 1.9], "Al241": [1.6, -0.93, 1.9], "Ga181": [0.02, 1.84, -3.25], "Ga185": [-1.59, -0.94, -3.25], "Ga222": [-3.19, -1.86, -0.67], "Al177": [1.62, -0.94, -3.26]}, "PBEsol's initial-state changes of the near atoms' lines, with no hole, eV": {"Al209 2p": -0.51, "Ga213 2p": -0.66, "Ga217 2p": -0.65, "N225 1s": -0.46, "N233 1s": -0.49, "N229 1s": -0.49, "N201 1s": -0.71, "N197 1s": -0.71, "N193 1s": -0.71, "Ga245 2p": -0.32, "Ga249 2p": -0.32, "Al241 2p": -0.29, "Ga181 2p": -0.42, "Ga185 2p": -0.42, "Ga222 2p": -0.43, "Al177 2p": -0.42}}], "agreement_of_the_functionals_on_the_changes": {"margin": 0.1, "all methods": {"on_each_atom's_sign": {"agree": 8, "disagree": 0}, "on_each_pair's_order": {"agree": 23, "disagree": 0, "too_close_to_tell": 5}}, "r²SCAN against HSE06": {"on_each_atom's_sign": {"agree": 8, "disagree": 0}, "on_each_pair's_order": {"agree": 23, "disagree": 0, "too_close_to_tell": 5}, "mean_difference": -0.005, "mean_absolute_difference_as_percent_of_the_mean_size": 2.6, "mean_absolute_difference_in_changes_between_atoms_as_percent_of_their_mean_size": 3.0}, "PBEsol against HSE06": {"on_each_atom's_sign": {"agree": 8, "disagree": 0}, "on_each_pair's_order": {"agree": 23, "disagree": 0, "too_close_to_tell": 5}, "mean_difference": -0.0188, "mean_absolute_difference_as_percent_of_the_mean_size": 8.2, "mean_absolute_difference_in_changes_between_atoms_as_percent_of_their_mean_size": 8.7}}, "median minutes for one hole on 32 CPUs, with each functional starting from the last one's orbitals": {"PBEsol": 10.9, "r²SCAN": 8.2, "HSE06": 109.1}, "run_times": ["single points of the ground state in VASP, in PBEsol, then r²SCAN, then HSE06, 3 runs (320 to 321 atoms): 9,010 to 11,935 s each on 32 vCPUs (AMD EPYC, Intel Xeon).", "single points with a core hole in VASP, in PBEsol, then r²SCAN, then HSE06, 17 runs (320 to 321 atoms): 5,582 to 9,606 s each on 32 vCPUs (AMD EPYC, Intel Xeon)."]}